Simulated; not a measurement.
{"formula": "PdPt14Cu", "space_group": "Amm2", "property": "electric field gradients and quadrupole couplings", "method": {"name": "r²SCAN", "program": "our DFT code", "known_error": "These runs use's own PAW data, which differ from the ground state's."}, "notes": ["The gradients are for atoms at rest. Vzz is the tensor's principal value of largest size. A coupling is the size of eQVzz/h, for the isotope's tabulated quadrupole moment Q (Stone, IAEA, INDC(NDS)-0833, 2021). A site's number counts its element's sites in the structure's order.", "Spin–orbit coupling is left out, which can move the gradients at and beside Pt. In our tests it moved some heavy elements' by next to nothing, and Bi's in Bi₂Se₃ by over half."], "caution": "Some of these results are doubtful; see the notes after them.", "structure": {"cell": {"a": 9.224, "b": 5.492, "c": 9.538}, "sites": [["Pd", "2a", 0, 0, 0], ["Pt", "2b", 0.5, 0, 0.1738], ["Pt", "2b", 0.5, 0, 0.6731], ["Pt", "4c", 0.2434, 0, 0.3391], ["Pt", "4c", 0.2488, 0, 0.8378], ["Pt", "4d", 0, 0.2488, 0.75], ["Pt", "4e", 0.5, 0.2495, 0.4238], ["Pt", "8f", 0.2453, 0.2485, 0.5874], ["Cu", "2a", 0, 0, 0.5012]], "relaxed_in": "r²SCAN", "starting_structure": "a calculated one from the Alexandria database"}, "values": {"sites": {"Pd": {"Vzz_1e21_V_per_m2": 1.34, "asymmetry": 0.25, "isotope": "105Pd", "quadrupole_coupling_size_MHz": 21.4, "highest_NQR_line_MHz": 6.35}, "Pt1": {"Vzz_1e21_V_per_m2": -3.97, "asymmetry": 0.09, "Vzz_axis": "along a"}, "Pt2": {"Vzz_1e21_V_per_m2": -2.84, "asymmetry": 0.29, "Vzz_axis": "along a"}, "Pt3": {"Vzz_1e21_V_per_m2": -3.04, "asymmetry": 0.48, "Vzz_axis": "at 25° to its shortest bond (to Cu)"}, "Pt4": {"Vzz_1e21_V_per_m2": -4.1, "asymmetry": 0.07, "Vzz_axis": "along a"}, "Pt5": {"Vzz_1e21_V_per_m2": -1.97, "asymmetry": 0.16, "Vzz_axis": "towards a neighbouring Cu"}, "Pt6": {"Vzz_1e21_V_per_m2": -1.9, "asymmetry": 0.66, "Vzz_axis": "along a"}, "Pt7": {"Vzz_1e21_V_per_m2": -3.61, "asymmetry": 0.4, "Vzz_axis": "at 75° to its shortest bond (to Pt)"}, "Cu": {"Vzz_1e21_V_per_m2": 0.73, "asymmetry": 0.05, "isotope": "63Cu", "quadrupole_coupling_size_MHz": 3.89, "highest_NQR_line_MHz": 1.94}}}, "ground_state": {"method": "r²SCAN", "program": "our DFT code", "energy_above_hull_meV_per_atom": 40, "magnetic_order": "none"}, "notes_on_the_results": {"notes": ["At Pt2, a coarser mesh of k-points changes the gradient by 7%.", "At Pt3, a coarser mesh of k-points changes the gradient by 8%.", "At Pt4, a coarser mesh of k-points changes the gradient by 5%.", "At Pt5, a coarser mesh of k-points changes the gradient by 10%.", "At Pt6, a coarser mesh of k-points changes the gradient by 10%.", "By Löwdin's projections in our DFT code, Pt1's d orbitals hold 8.97 electrons, and dxy + dx²−y² − (dxz + dyz)/2 − dz² is −0.13, with z along the axis of Vzz; Pt4's d orbitals hold 8.94 electrons, and dxy + dx²−y² − (dxz + dyz)/2 − dz² is −0.11, with z along the axis of Vzz; Pt7's d orbitals hold 8.96 electrons, and dxy + dx²−y² − (dxz + dyz)/2 − dz² is −0.14, with z along the axis of Vzz. These counts move charge from anions to cations, so they compare only between sites with like neighbours, and to about 0.03 electron. A positive imbalance makes Vzz more positive, but uneven p orbitals, which aren't counted, often outweigh it.", "The gradient at Pd, Pt1, Pt2, Pt3, Pt4, Pt5, Pt6 and Pt7 is what is left of large parts that cancel. In our repeats of gradients over 0.3 × 10²¹ V/m² that passed our other checks, our DFT code's and VASP's sizes differed by over a quarter at 3 of 36 sites of Pd.", "At Pd and Cu, a coarser mesh of k-points may change the gradient by up to a quarter, or by 0.04 × 10²¹ V/m² where it is small.", "We haven't compared a gradient at Pt1, Pt2, Pt3, Pt4, Pt5, Pt6 and Pt7 with measurement, so the known error doesn't cover it."]}, "run_times": {"this_property": ["Our DFT code, r²SCAN single point with electric field gradients (16 atoms, 768 k-points): 6.1 min on 4 vCPUs (Intel Xeon).", "Our DFT code, r²SCAN single point with electric field gradients on a coarser k-mesh as a check (16 atoms, 384 k-points): 1.8 min on 4 vCPUs (Intel Xeon).", "Our DFT code, r²SCAN single point (16 atoms, 1,008 k-points): 3.7 min on 16 vCPUs (Intel Xeon).", "Together these used 91 vCPU-minutes."]}}